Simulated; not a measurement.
{"formula": "Pd6Au3Sb", "space_group": "P2_1/m", "property": "electric field gradients and quadrupole couplings", "method": {"name": "r²SCAN", "program": "our DFT code", "known_error": "These runs use's own PAW data, which differ from the ground state's."}, "notes": ["The gradients are for atoms at rest. Vzz is the tensor's principal value of largest size. A coupling is the size of eQVzz/h, for the isotope's tabulated quadrupole moment Q (Stone, IAEA, INDC(NDS)-0833, 2021). A site's number counts its element's sites in the structure's order.", "Spin–orbit coupling is left out, which can move the gradients at and beside Au and Sb. In our tests it moved some heavy elements' by next to nothing, and Bi's in Bi₂Se₃ by over half."], "caution": "Some of these results are doubtful; see the notes after them.", "values": {"sites": {"Pd1": {"Vzz_1e21_V_per_m2": 0.86, "asymmetry": 0.38, "isotope": "105Pd", "quadrupole_coupling_size_MHz": 13.7, "highest_NQR_line_MHz": 3.99}, "Pd2": {"Vzz_1e21_V_per_m2": -4.69, "asymmetry": 0.41, "isotope": "105Pd", "quadrupole_coupling_size_MHz": 74.9, "highest_NQR_line_MHz": 21.8}, "Pd3": {"Vzz_1e21_V_per_m2": -4.67, "asymmetry": 0.29, "isotope": "105Pd", "quadrupole_coupling_size_MHz": 74.6, "highest_NQR_line_MHz": 22.0}, "Pd4": {"Vzz_1e21_V_per_m2": 5.68, "asymmetry": 0.12, "isotope": "105Pd", "quadrupole_coupling_size_MHz": 90.6, "highest_NQR_line_MHz": 27.1}, "Pd5": {"Vzz_1e21_V_per_m2": -4.45, "asymmetry": 0.6, "isotope": "105Pd", "quadrupole_coupling_size_MHz": 70.9, "highest_NQR_line_MHz": 20.0}, "Pd6": {"Vzz_1e21_V_per_m2": 5.46, "asymmetry": 0.32, "isotope": "105Pd", "quadrupole_coupling_size_MHz": 87.1, "highest_NQR_line_MHz": 25.6}, "Au1": {"Vzz_1e21_V_per_m2": -2.57, "asymmetry": 0.76, "Vzz_axis": "at 53° to its shortest bond (to Pd)", "isotope": "197Au", "quadrupole_coupling_size_MHz": 34.0, "highest_NQR_line_MHz": 18.6}, "Au2": {"Vzz_1e21_V_per_m2": 2.93, "asymmetry": 0.31, "Vzz_axis": "towards a neighbouring Pd", "isotope": "197Au", "quadrupole_coupling_size_MHz": 38.7, "highest_NQR_line_MHz": 19.7}, "Au3": {"Vzz_1e21_V_per_m2": 2.12, "asymmetry": 0.28, "Vzz_axis": "along a", "isotope": "197Au", "quadrupole_coupling_size_MHz": 28.0, "highest_NQR_line_MHz": 14.2}, "Sb": {"Vzz_1e21_V_per_m2": -8.09, "asymmetry": 0.97, "isotope": "121Sb", "quadrupole_coupling_size_MHz": 106, "highest_NQR_line_MHz": 28.2}}}, "structure": {"cell": {"a": 8.744, "b": 4.1, "c": 9.141, "beta": 94.85}, "sites": [["Pd", "2e", 0.0446, 0.25, 0.4012], ["Pd", "2e", 0.2596, 0.25, 0.0025], ["Pd", "2e", 0.3376, 0.25, 0.3099], ["Pd", "2e", 0.453, 0.25, 0.5975], ["Pd", "2e", 0.6268, 0.25, 0.1791], ["Pd", "2e", 0.863, 0.25, 0.7965], ["Au", "2e", 0.1602, 0.25, 0.7014], ["Au", "2e", 0.75, 0.25, 0.4958], ["Au", "2e", 0.945, 0.25, 0.1], ["Sb", "2e", 0.5796, 0.25, 0.8655]], "relaxed_in": "r²SCAN", "starting_structure": "a calculated one from the Alexandria database"}, "ground_state": {"method": "r²SCAN", "program": "our DFT code", "energy_above_hull_meV_per_atom": 14, "magnetic_order": "none"}, "notes_on_the_results": {"notes": ["At Au1, a coarser mesh of k-points changes the gradient by 7%.", "At Au2, a coarser mesh of k-points changes the gradient by 6%.", "By Löwdin's projections in our DFT code, Au1's d orbitals hold 9.75 electrons, and dxy + dx²−y² − (dxz + dyz)/2 − dz² is +0.01, with z along the axis of Vzz; Au2's d orbitals hold 9.73 electrons, and dxy + dx²−y² − (dxz + dyz)/2 − dz² is −0.01, with z along the axis of Vzz; Au3's d orbitals hold 9.75 electrons, and dxy + dx²−y² − (dxz + dyz)/2 − dz² is −0.01, with z along the axis of Vzz. These counts move charge from anions to cations, so they compare only between sites with like neighbours, and to about 0.03 electron. A positive imbalance makes Vzz more positive, but uneven p orbitals, which aren't counted, often outweigh it.", "The gradient at Pd1, Pd2, Pd3, Pd4, Pd5 and Pd6 is what is left of large parts that cancel. In our repeats of gradients over 0.3 × 10²¹ V/m² that passed our other checks, our DFT code's and VASP's sizes differed by over a quarter at 3 of 36 sites of Pd.", "The gradient at Au1, Au2 and Au3 is less sure than the known error says. Those of linear gold(I) were 11 to 38% too small, and those of square-planar gold(III) up to 1.9 mm/s off, most of all where the measured one is near zero.", "At Pd1, Pd2, Pd3, Pd4, Pd5, Pd6 and Sb, a coarser mesh of k-points may change the gradient by up to a quarter, or by 0.04 × 10²¹ V/m² where it is small.", "Where the asymmetry is near 1, Vzz's sign and axis say little."]}, "run_times": {"this_property": ["Our DFT code, r²SCAN single point with electric field gradients (20 atoms, 576 k-points): 51 s on 16 vCPUs (Intel Xeon).", "Our DFT code, r²SCAN single point with electric field gradients on a coarser k-mesh as a check (20 atoms, 300 k-points): 54 s on 16 vCPUs (Intel Xeon).", "Our DFT code, r²SCAN single point (20 atoms, 300 k-points): 87 s on 16 vCPUs (Intel Xeon).", "Together these used 51 vCPU-minutes."]}}